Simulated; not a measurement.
{"pair": "Cu–I", "atomic_numbers": [29, 53], "series": ["Short-range repulsion between Cu and another atom", "Short-range repulsion between I and another atom"], "about": "The energy of two neutral atoms as they're pushed together, over that of the separate atoms in the same method. It sets how an ion scatters and slows in plasma etching, sputtering and implantation. Each value is that of the lowest electronic state found with the nuclei at rest. A real collision can be too fast to stay in that state, and can eject electrons, and in a solid the neighbours change the last few eV.", "method": "All-electron calculations in PySCF, spin-unrestricted, with scalar relativity (spin-free X2C), Gaussian nuclei, density fitting and no spin–orbit coupling. The basis is Dyall's uncontracted all-electron triple-zeta one, to which we added even-tempered diffuse functions, and d and f functions in its gaps. It has no counterpoise correction. Of the functionals, r²SCAN is the main one, and only ωB97M-V has a term for dispersion.", "search": "At each distance r²SCAN searched the spins and the numbers of filled σ, π, δ and φ orbitals, in the like double-zeta basis, with real orbitals and the symmetry C2v. It moved one electron at a time, tried the neighbouring distances' configurations and orbitals, and tried opposite spins on the two atoms. The other methods ranked up to twelve of its configurations within 2 eV of its lowest, in that basis. Its own lowest few and each of theirs were then run in the triple-zeta basis, where each method gives its lowest. They all start from r²SCAN's orbitals, so they can miss a state that it puts higher or lacks, as where Hartree–Fock would part the two spins further, or slide into another of the same symmetry. No solution's stability was tested, so one may be a saddle point, and too high. For each free atom, up to eight within 2 eV were run in every method. A d-block atom was also run from every high-spin filling of its s and d orbitals, and of their hybrids. Under about 100 eV, Hartree–Fock then made a like search of its own for the pair, and gives the lower of its two results. MP2 and CCSD(T) weren't run on that search's states.", "correlated_methods": "CCSD(T) is unrestricted MP2 in the triple-zeta basis, plus the difference between CCSD(T) and MP2 in the double-zeta one, without its highest empty orbitals. For the pair it's the lowest over the configurations that are lowest in r²SCAN, ωB97M-V or MP2. A run with an amplitude over 0.6 has broken down, and isn't counted, for the pair or for an atom. CCSD(T) also needs the same Hartree–Fock determinant in both bases. So under 100 eV it isn't given where a jump in the difference between their MP2 correlation energies suggests otherwise, as at about 0.2% of points. MP2 and CCSD(T) correlate the outer 34 of the 82 electrons, and are given only at distances where a gap still lies between those and the rest. In MP2 tests of four heavy pairs that freeze shallow shells, that raised the repulsion by up to 4% at 20 to 110 eV, and by up to 16% at a few eV.", "formulas": "ZBL, Kr–C and Molière aren't calculations of this pair. They're the general screened Coulomb formulas that simulators of sputtering and implantation use, with the last two on Firsov's screening length, as in SDTrimSP's manual (Mutzke et al., report IPP 2019-02).", "numerical_checks": "A sample of 89 pairs was searched again, about twice as widely. Atoms with open d shells are the hardest to search, and there is one such atom in 39 of those pairs, and two in 14. Of the sample's 1845 distances, the second search was over 0.05 eV lower at 5 (at worst by 0.08 eV, for Mg–La at 2.2 Å, or 4% of its energy of 2.11 eV), and the first at 4 (at worst by 0.12 eV, for Br–Zr at 2 Å, or 7.1% of its energy of -1.67 eV). At 24 test geometries of 12 pairs, a much finer grid, exact integrals on the same density, and dropping fewer nearly dependent functions each moved r²SCAN's repulsion by at most 0.004 eV, and at most 0.7%.", "lab_check": "This sort of pair hasn't been checked against measurements, which we have only for pairs of noble gases. Pairs of noble gases missed our check against 26 curves of 14 pairs, which were fitted to the scattering of fast beams between 1954 and 1974, and mostly come from one review (Leonas, Sov. Phys. Usp. 15, 266 (1973)). At the middles of those curves, from 0.4 to 78 eV, r²SCAN's closest approach is off by a mean 5.4% (the mark was 5%, the signed mean is +3.7% and the worst 13%), CCSD(T)'s by 5.4% and the ZBL formula's by 9.7%. In its changes between pairs, of a mean 0.61 Å, r²SCAN is off by 21% (the mark was a third), with the right sign in 219 of the 222 over 0.1 Å.", "free_atoms_in_r²SCAN": {"Cu": {"spin": 1, "highest_filled_level_eV": -4.91}, "I": {"spin": 1, "highest_filled_level_eV": -7.0}}, "energies_eV": [{"distance_Å": 0.3, "r²SCAN": 9356.6, "LDA": 9332.3, "PBE0": 9351.4, "ωB97M-V": 9356.9, "Hartree–Fock": 9368.5, "MP2": 9366.9, "CCSD(T)": 9367.5, "ZBL": 9607.7, "Kr–C": 9199.6, "Molière": 9715.9}, {"distance_Å": 0.35, "r²SCAN": 6286.0, "LDA": 6266.1, "PBE0": 6281.9, "ωB97M-V": 6286.8, "Hartree–Fock": 6296.4, "ZBL": 6450.1, "Kr–C": 6174.8, "Molière": 6815.5}, {"distance_Å": 0.4, "r²SCAN": 4419.9, "LDA": 4403.7, "PBE0": 4417.4, "ωB97M-V": 4421.5, "Hartree–Fock": 4430.9, "ZBL": 4481.1, "Kr–C": 4278.5, "Molière": 4931.7}, {"distance_Å": 0.45, "r²SCAN": 3138.6, "LDA": 3126.1, "PBE0": 3136.4, "ωB97M-V": 3140.1, "Hartree–Fock": 3145.8, "ZBL": 3199.7, "Kr–C": 3041.5, "Molière": 3648.4}, {"distance_Å": 0.5, "r²SCAN": 2235.4, "LDA": 2225.6, "PBE0": 2233.6, "ωB97M-V": 2236.8, "Hartree–Fock": 2239.8, "MP2": 2240.6, "CCSD(T)": 2239.3, "ZBL": 2336.3, "Kr–C": 2208.7, "Molière": 2743.4}, {"distance_Å": 0.6, "r²SCAN": 1216.9, "LDA": 1210.0, "PBE0": 1216.3, "ωB97M-V": 1218.5, "Hartree–Fock": 1221.4, "MP2": 1221.4, "CCSD(T)": 1220.3, "ZBL": 1312.3, "Kr–C": 1225.9, "Molière": 1605.6}, {"distance_Å": 0.7, "r²SCAN": 717.5, "LDA": 712.0, "PBE0": 717.5, "ωB97M-V": 719.4, "Hartree–Fock": 723.4, "ZBL": 776.9, "Kr–C": 717.2, "Molière": 969.9}, {"distance_Å": 0.8, "r²SCAN": 435.3, "LDA": 430.7, "PBE0": 435.5, "ωB97M-V": 437.0, "Hartree–Fock": 442.1, "MP2": 437.9, "CCSD(T)": 438.4, "ZBL": 478.1, "Kr–C": 436.2, "Molière": 598.9}, {"distance_Å": 0.9, "r²SCAN": 262.5, "LDA": 258.9, "PBE0": 262.9, "ωB97M-V": 263.9, "Hartree–Fock": 267.9, "MP2": 263.7, "CCSD(T)": 264.5, "ZBL": 303.4, "Kr–C": 273.1, "Molière": 375.8}, {"distance_Å": 1.0, "r²SCAN": 158.7, "LDA": 155.9, "PBE0": 159.2, "ωB97M-V": 159.9, "Hartree–Fock": 162.9, "MP2": 159.2, "CCSD(T)": 159.8, "ZBL": 197.4, "Kr–C": 174.7, "Molière": 238.8}, {"distance_Å": 1.1, "r²SCAN": 97.14, "LDA": 94.95, "PBE0": 97.65, "ωB97M-V": 98.27, "Hartree–Fock": 100.6, "MP2": 97.31, "CCSD(T)": 97.79, "ZBL": 131.3, "Kr–C": 113.6, "Molière": 153.3}, {"distance_Å": 1.2, "r²SCAN": 60.15, "LDA": 58.32, "PBE0": 60.63, "ωB97M-V": 61.13, "Hartree–Fock": 63.24, "MP2": 60.1, "CCSD(T)": 60.54, "ZBL": 88.99, "Kr–C": 74.79, "Molière": 99.24}, {"distance_Å": 1.3, "r²SCAN": 37.28, "LDA": 35.69, "PBE0": 37.74, "ωB97M-V": 38.12, "Hartree–Fock": 40.21, "MP2": 37.09, "CCSD(T)": 37.56, "ZBL": 61.4, "Kr–C": 49.73, "Molière": 64.69}, {"distance_Å": 1.4, "r²SCAN": 22.76, "LDA": 21.35, "PBE0": 23.19, "ωB97M-V": 23.48, "Hartree–Fock": 25.6, "MP2": 22.47, "CCSD(T)": 23.0, "ZBL": 43.04, "Kr–C": 33.33, "Molière": 42.42}, {"distance_Å": 1.5, "r²SCAN": 13.34, "LDA": 12.08, "PBE0": 13.74, "ωB97M-V": 13.95, "Hartree–Fock": 16.1, "MP2": 12.99, "CCSD(T)": 13.56, "ZBL": 30.62, "Kr–C": 22.48, "Molière": 27.96}, {"distance_Å": 1.6, "r²SCAN": 7.175, "LDA": 6.037, "PBE0": 7.543, "ωB97M-V": 7.683, "Hartree–Fock": 9.828, "MP2": 6.79, "CCSD(T)": 7.379, "ZBL": 22.08, "Kr–C": 15.24, "Molière": 18.51}, {"distance_Å": 1.8, "r²SCAN": 0.512, "LDA": -0.409, "PBE0": 0.812, "ωB97M-V": 0.853, "Hartree–Fock": 2.848, "MP2": 0.156, "CCSD(T)": 0.697, "ZBL": 11.89, "Kr–C": 7.096, "Molière": 8.203}, {"distance_Å": 2.0, "r²SCAN": -2.177, "LDA": -2.924, "PBE0": -1.946, "ωB97M-V": -1.967, "Hartree–Fock": -0.217, "MP2": -2.432, "CCSD(T)": -2.008, "ZBL": 6.662, "Kr–C": 3.349, "Molière": 3.681}, {"distance_Å": 2.2, "r²SCAN": -3.056, "LDA": -3.67, "PBE0": -2.888, "ωB97M-V": -2.942, "Hartree–Fock": -1.454, "MP2": -3.205, "CCSD(T)": -2.907, "ZBL": 3.849, "Kr–C": 1.597, "Molière": 1.669}], "closest_approach": {"about": "The turning point of a head-on collision with that energy in the centre-of-mass frame, by interpolating each method's energies.", "values": [{"energy_eV": 1, "distance_Å": {"r²SCAN": 1.777, "LDA": 1.737, "PBE0": 1.791, "ωB97M-V": 1.793, "Hartree–Fock": 1.899, "MP2": 1.761, "CCSD(T)": 1.785, "ZBL": 2.728, "Kr–C": 2.328, "Molière": 2.331}, "formulas'_errors_in_%_of_r²SCAN's_distance": {"ZBL": 53.5, "Kr–C": 31.0, "Molière": 31.2}, "of_the_methods_but_Hartree–Fock": {"spread_in_%_of_r²SCAN's_distance": 3.2, "against_ZBL": "all stop the atoms closer together"}}, {"energy_eV": 3, "distance_Å": {"r²SCAN": 1.703, "LDA": 1.673, "PBE0": 1.714, "ωB97M-V": 1.716, "Hartree–Fock": 1.793, "MP2": 1.691, "CCSD(T)": 1.709, "ZBL": 2.294, "Kr–C": 2.03, "Molière": 2.052}, "formulas'_errors_in_%_of_r²SCAN's_distance": {"ZBL": 34.7, "Kr–C": 19.2, "Molière": 20.5}, "of_the_methods_but_Hartree–Fock": {"spread_in_%_of_r²SCAN's_distance": 2.6, "against_ZBL": "all stop the atoms closer together"}}, {"energy_eV": 10, "distance_Å": {"r²SCAN": 1.549, "LDA": 1.53, "PBE0": 1.555, "ωB97M-V": 1.558, "Hartree–Fock": 1.597, "MP2": 1.543, "CCSD(T)": 1.552, "ZBL": 1.859, "Kr–C": 1.71, "Molière": 1.751}, "formulas'_errors_in_%_of_r²SCAN's_distance": {"ZBL": 20.0, "Kr–C": 10.4, "Molière": 13.1}, "of_the_methods_but_Hartree–Fock": {"spread_in_%_of_r²SCAN's_distance": 1.8, "against_ZBL": "all stop the atoms closer together"}}, {"energy_eV": 30, "distance_Å": {"r²SCAN": 1.345, "LDA": 1.335, "PBE0": 1.348, "ωB97M-V": 1.35, "Hartree–Fock": 1.365, "MP2": 1.343, "CCSD(T)": 1.346, "ZBL": 1.506, "Kr–C": 1.427, "Molière": 1.483}, "formulas'_errors_in_%_of_r²SCAN's_distance": {"ZBL": 12.0, "Kr–C": 6.1, "Molière": 10.3}, "of_the_methods_but_Hartree–Fock": {"spread_in_%_of_r²SCAN's_distance": 1.1, "against_ZBL": "all stop the atoms closer together"}}, {"energy_eV": 100, "distance_Å": {"r²SCAN": 1.094, "LDA": 1.089, "PBE0": 1.095, "ωB97M-V": 1.096, "Hartree–Fock": 1.101, "MP2": 1.094, "CCSD(T)": 1.095, "ZBL": 1.169, "Kr–C": 1.13, "Molière": 1.198}, "formulas'_errors_in_%_of_r²SCAN's_distance": {"ZBL": 6.9, "Kr–C": 3.3, "Molière": 9.5}, "of_the_methods_but_Hartree–Fock": {"spread_in_%_of_r²SCAN's_distance": 0.6, "against_ZBL": "all stop the atoms closer together"}}, {"energy_eV": 300, "distance_Å": {"r²SCAN": 0.874, "LDA": 0.871, "PBE0": 0.874, "ωB97M-V": 0.875, "Hartree–Fock": 0.877, "MP2": 0.875, "CCSD(T)": 0.875, "ZBL": 0.903, "Kr–C": 0.88, "Molière": 0.949}, "formulas'_errors_in_%_of_r²SCAN's_distance": {"ZBL": 3.3, "Kr–C": 0.7, "Molière": 8.7}, "of_the_methods_but_Hartree–Fock": {"spread_in_%_of_r²SCAN's_distance": 0.5, "against_ZBL": "all stop the atoms closer together"}}, {"energy_eV": 1000, "distance_Å": {"r²SCAN": 0.636, "LDA": 0.635, "PBE0": 0.636, "ωB97M-V": 0.636, "Hartree–Fock": 0.637, "MP2": 0.636, "CCSD(T)": 0.636, "ZBL": 0.651, "Kr–C": 0.637, "Molière": 0.694}, "formulas'_errors_in_%_of_r²SCAN's_distance": {"ZBL": 2.3, "Kr–C": 0.2, "Molière": 9.1}, "of_the_methods_but_Hartree–Fock": {"spread_in_%_of_r²SCAN's_distance": 0.2, "against_ZBL": "all stop the atoms closer together"}}, {"energy_eV": 3000, "distance_Å": {"r²SCAN": 0.4566, "LDA": 0.456, "PBE0": 0.4565, "ωB97M-V": 0.4567, "Hartree–Fock": 0.4569, "ZBL": 0.46, "Kr–C": 0.4521, "Molière": 0.4841}, "formulas'_errors_in_%_of_r²SCAN's_distance": {"ZBL": 0.7, "Kr–C": -1.0, "Molière": 6.0}, "of_the_methods_but_Hartree–Fock": {"spread_in_%_of_r²SCAN's_distance": 0.1, "against_ZBL": "all stop the atoms closer together"}}]}, "momentum_transfer_cross_section": {"about": "The classical scattering integral of 1 − cos θ over the impact area, at that energy in the centre-of-mass frame, by our own quadrature. A calculated curve counts only where it's positive, so the pair's attraction is left out. The nuclear stopping is the energy that the moving atom loses to one at rest, integrated over the impact area, and so is that area times half its loss in a head-on collision. It's for the elements' mean masses, and leaves out electronic stopping.", "values": [{"energy_eV": 100, "area_Å²": {"r²SCAN": 4.31, "LDA": 4.27, "PBE0": 4.32, "ωB97M-V": 4.33, "Hartree–Fock": 4.37, "MP2": 4.31, "CCSD(T)": 4.32, "ZBL": 5.0, "Kr–C": 4.63, "Molière": 5.13}, "formulas'_errors_in_%_of_r²SCAN's_area": {"ZBL": 16.0, "Kr–C": 7.4, "Molière": 19.0}, "nuclear_stopping": {"Cu on I": {"energy_in_the_laboratory_eV": 150, "eV_Å²": {"r²SCAN": 288.0, "ZBL": 334.0}}, "I on Cu": {"energy_in_the_laboratory_eV": 300, "eV_Å²": {"r²SCAN": 575.0, "ZBL": 666.0}}}}, {"energy_eV": 300, "area_Å²": {"r²SCAN": 2.81, "LDA": 2.79, "PBE0": 2.81, "ωB97M-V": 2.81, "Hartree–Fock": 2.83, "MP2": 2.81, "CCSD(T)": 2.82, "ZBL": 3.05, "Kr–C": 2.89, "Molière": 3.32}, "formulas'_errors_in_%_of_r²SCAN's_area": {"ZBL": 8.6, "Kr–C": 2.9, "Molière": 18.4}, "nuclear_stopping": {"Cu on I": {"energy_in_the_laboratory_eV": 450, "eV_Å²": {"r²SCAN": 562.0, "ZBL": 611.0}}, "I on Cu": {"energy_in_the_laboratory_eV": 899, "eV_Å²": {"r²SCAN": 1120.0, "ZBL": 1220.0}}}}, {"energy_eV": 1000, "area_Å²": {"r²SCAN": 1.58, "LDA": 1.57, "PBE0": 1.58, "ωB97M-V": 1.58, "Hartree–Fock": 1.59, "MP2": 1.58, "CCSD(T)": 1.58, "ZBL": 1.65, "Kr–C": 1.57, "Molière": 1.86}, "formulas'_errors_in_%_of_r²SCAN's_area": {"ZBL": 4.2, "Kr–C": -0.3, "Molière": 18.1}, "nuclear_stopping": {"Cu on I": {"energy_in_the_laboratory_eV": 1501, "eV_Å²": {"r²SCAN": 1050.0, "ZBL": 1100.0}}, "I on Cu": {"energy_in_the_laboratory_eV": 2997, "eV_Å²": {"r²SCAN": 2100.0, "ZBL": 2190.0}}}}, {"energy_eV": 3000, "area_Å²": {"r²SCAN": 0.832, "LDA": 0.83, "PBE0": 0.832, "ωB97M-V": 0.833, "Hartree–Fock": 0.833, "ZBL": 0.858, "Kr–C": 0.826, "Molière": 0.97}, "formulas'_errors_in_%_of_r²SCAN's_area": {"ZBL": 3.1, "Kr–C": -0.7, "Molière": 16.5}, "nuclear_stopping": {"Cu on I": {"energy_in_the_laboratory_eV": 4502, "eV_Å²": {"r²SCAN": 1670.0, "ZBL": 1720.0}}, "I on Cu": {"energy_in_the_laboratory_eV": 8991, "eV_Å²": {"r²SCAN": 3330.0, "ZBL": 3430.0}}}}]}, "electronic_states": {"about": "In r²SCAN. The screening is the energy as a share of the bare nuclei's repulsion. The spin is the excess of electrons with one spin over those with the other, or 2S. Where S² is well over S(S + 1), the determinant mixes several spin states, and its spin needn't be the true ground state's. Other methods' spins are given where their lowest configuration's differs. A dipole is positive if the second atom's end is. The next configuration's energy is over the lowest's, and is given only where one that was run lies within 1 eV. It has to differ in its numbers of σ, π, δ or φ electrons, or of doubly filled orbitals.", "values": [{"distance_Å": 0.3, "screening": 0.127, "electrons": "30 σ, 36 π, 12 δ, 4 φ", "spin": 0, "S²": 0.0, "highest_filled_level_eV": -2.47, "dipole_D": -1.71, "spin_in_other_methods": {"PBE0": 2, "ωB97M-V": 2, "Hartree–Fock": 2}, "next_configuration_eV": 0.13, "starts_tried": 12}, {"distance_Å": 0.35, "screening": 0.0994, "electrons": "31 σ, 36 π, 12 δ, 3 φ", "spin": 2, "S²": 2.0, "highest_filled_level_eV": -4.05, "dipole_D": 0.01, "starts_tried": 20}, {"distance_Å": 0.4, "screening": 0.0799, "electrons": "32 σ, 36 π, 12 δ, 2 φ", "spin": 0, "S²": 1.0, "highest_filled_level_eV": -4.75, "dipole_D": -1.28, "spin_in_other_methods": {"LDA": 2, "PBE0": 2, "ωB97M-V": 2, "Hartree–Fock": 2}, "next_configuration_eV": 0.9, "starts_tried": 21}, {"distance_Å": 0.45, "screening": 0.0638, "electrons": "32 σ, 36 π, 13 δ, 1 φ", "spin": 2, "S²": 2.0, "highest_filled_level_eV": -1.61, "dipole_D": -0.12, "spin_in_other_methods": {"Hartree–Fock": 0}, "next_configuration_eV": 0.93, "starts_tried": 19}, {"distance_Å": 0.5, "screening": 0.0505, "electrons": "33 σ, 36 π, 13 δ", "spin": 2, "S²": 2.01, "highest_filled_level_eV": -3.17, "dipole_D": -0.7, "next_configuration_eV": 0.6, "starts_tried": 20}, {"distance_Å": 0.6, "screening": 0.033, "electrons": "33 σ, 36 π, 13 δ", "spin": 2, "S²": 2.01, "highest_filled_level_eV": -1.96, "dipole_D": -1.35, "spin_in_other_methods": {"LDA": 0, "PBE0": 0, "ωB97M-V": 0, "MP2": 0, "CCSD(T)": 0}, "next_configuration_eV": 0.1, "starts_tried": 17}, {"distance_Å": 0.7, "screening": 0.0227, "electrons": "34 σ, 36 π, 12 δ", "spin": 0, "S²": 0.55, "highest_filled_level_eV": -1.79, "dipole_D": -1.76, "spin_in_other_methods": {"Hartree–Fock": 2}, "next_configuration_eV": 0.18, "starts_tried": 13}, {"distance_Å": 0.8, "screening": 0.0157, "electrons": "34 σ, 36 π, 12 δ", "spin": 0, "S²": 0.0, "highest_filled_level_eV": -3.61, "dipole_D": -0.28, "starts_tried": 6}, {"distance_Å": 0.9, "screening": 0.0107, "electrons": "34 σ, 36 π, 12 δ", "spin": 0, "S²": 0.0, "highest_filled_level_eV": -5.68, "dipole_D": 0.97, "starts_tried": 5}, {"distance_Å": 1.0, "screening": 0.00717, "electrons": "34 σ, 36 π, 12 δ", "spin": 0, "S²": 0.0, "highest_filled_level_eV": -5.99, "dipole_D": 0.79, "starts_tried": 5}, {"distance_Å": 1.1, "screening": 0.00483, "electrons": "34 σ, 36 π, 12 δ", "spin": 0, "S²": 0.0, "highest_filled_level_eV": -6.38, "dipole_D": 0.03, "starts_tried": 5}, {"distance_Å": 1.2, "screening": 0.00326, "electrons": "34 σ, 36 π, 12 δ", "spin": 0, "S²": 0.0, "highest_filled_level_eV": -6.83, "dipole_D": -0.8, "starts_tried": 5}, {"distance_Å": 1.3, "screening": 0.00219, "electrons": "34 σ, 36 π, 12 δ", "spin": 0, "S²": 0.0, "highest_filled_level_eV": -6.85, "dipole_D": -1.45, "starts_tried": 5}, {"distance_Å": 1.4, "screening": 0.00144, "electrons": "34 σ, 36 π, 12 δ", "spin": 0, "S²": 0.0, "highest_filled_level_eV": -6.55, "dipole_D": -1.91, "starts_tried": 5}, {"distance_Å": 1.5, "screening": 0.000904, "electrons": "34 σ, 36 π, 12 δ", "spin": 0, "S²": 0.0, "highest_filled_level_eV": -6.34, "dipole_D": -2.23, "starts_tried": 5}, {"distance_Å": 1.6, "screening": 0.000519, "electrons": "34 σ, 36 π, 12 δ", "spin": 0, "S²": 0.0, "highest_filled_level_eV": -6.19, "dipole_D": -2.48, "starts_tried": 6}, {"distance_Å": 1.8, "screening": 4.17e-05, "electrons": "34 σ, 36 π, 12 δ", "spin": 0, "S²": 0.0, "highest_filled_level_eV": -5.99, "dipole_D": -2.87, "starts_tried": 7}, {"distance_Å": 2.0, "screening": -0.000197, "electrons": "34 σ, 36 π, 12 δ", "spin": 0, "S²": 0.0, "highest_filled_level_eV": -5.9, "dipole_D": -3.22, "starts_tried": 12}, {"distance_Å": 2.2, "screening": -0.000304, "electrons": "34 σ, 36 π, 12 δ", "spin": 0, "S²": 0.0, "highest_filled_level_eV": -5.88, "dipole_D": -3.61, "starts_tried": 12}]}, "convergence_with_the_basis": [{"distance_Å": 0.45, "r²SCAN_eV": {"double_zeta": 3188.9, "triple_zeta": 3138.6, "quadruple_zeta": 3126.9}, "triple_over_quadruple_in_%": 0.4}, {"distance_Å": 0.9, "r²SCAN_eV": {"double_zeta": 266.3, "triple_zeta": 262.5, "quadruple_zeta": 262.0}, "triple_over_quadruple_in_%": 0.2}, {"distance_Å": 1.3, "r²SCAN_eV": {"double_zeta": 37.93, "triple_zeta": 37.28, "quadruple_zeta": 37.13}, "triple_over_quadruple_in_%": 0.4}, {"distance_Å": 1.6, "r²SCAN_eV": {"double_zeta": 7.465, "triple_zeta": 7.175, "quadruple_zeta": 7.116}, "triple_over_quadruple_in_%": 0.8}], "against_VASP": {"about": "How close VASP's PAW files can come. These are other runs than those above: r²SCAN without spin and with Fermi smearing of 0.3 eV, for the pair and its atoms, so that both codes treat spin and occupations alike. The values are free energies. VASP had its PBE-made files, a cubic box of 11 Å and the stated cutoff. Its error is against PySCF with all electrons, and includes those of its frozen cores, its overlapping spheres, its cutoff and its box, and that of PySCF's basis. The box's reached 3.5% in tests with Cs, at 3 eV. VASP's error is given as a percentage only where the all-electron repulsion is over 3 eV. A null is a run that didn't converge or finish, as VASP's may not where its spheres overlap far.", "values": [{"distance_Å": 1.0, "all_electrons_eV": 159.1, "VASP_eV": {"Cu and I at 400 eV": 48.26, "Cu_pv and I at 400 eV": 31.85, "Cu_sv_GW and I_sv_GW at 900 eV": 161.2}, "error_in_%": {"Cu and I at 400 eV": -69.7, "Cu_pv and I at 400 eV": -80.0, "Cu_sv_GW and I_sv_GW at 900 eV": 1.3}}, {"distance_Å": 1.1, "all_electrons_eV": 97.6, "VASP_eV": {"Cu and I at 400 eV": 36.62, "Cu_pv and I at 400 eV": 26.84, "Cu_sv_GW and I_sv_GW at 900 eV": 98.8}, "error_in_%": {"Cu and I at 400 eV": -62.5, "Cu_pv and I at 400 eV": -72.5, "Cu_sv_GW and I_sv_GW at 900 eV": 1.2}}, {"distance_Å": 1.2, "all_electrons_eV": 60.6, "VASP_eV": {"Cu and I at 400 eV": 29.58, "Cu_pv and I at 400 eV": 25.01, "Cu_sv_GW and I_sv_GW at 900 eV": 61.88}, "error_in_%": {"Cu and I at 400 eV": -51.2, "Cu_pv and I at 400 eV": -58.7, "Cu_sv_GW and I_sv_GW at 900 eV": 2.1}}, {"distance_Å": 1.3, "all_electrons_eV": 37.74, "VASP_eV": {"Cu and I at 400 eV": 23.59, "Cu_pv and I at 400 eV": 22.02, "Cu_sv_GW and I_sv_GW at 900 eV": 38.44}, "error_in_%": {"Cu and I at 400 eV": -37.5, "Cu_pv and I at 400 eV": -41.7, "Cu_sv_GW and I_sv_GW at 900 eV": 1.9}}, {"distance_Å": 1.4, "all_electrons_eV": 23.21, "VASP_eV": {"Cu and I at 400 eV": 17.52, "Cu_pv and I at 400 eV": 17.28, "Cu_sv_GW and I_sv_GW at 900 eV": 23.42}, "error_in_%": {"Cu and I at 400 eV": -24.5, "Cu_pv and I at 400 eV": -25.6, "Cu_sv_GW and I_sv_GW at 900 eV": 0.9}}, {"distance_Å": 1.5, "all_electrons_eV": 13.8, "VASP_eV": {"Cu and I at 400 eV": 11.78, "Cu_pv and I at 400 eV": 11.91, "Cu_sv_GW and I_sv_GW at 900 eV": 13.8}, "error_in_%": {"Cu and I at 400 eV": -14.6, "Cu_pv and I at 400 eV": -13.6, "Cu_sv_GW and I_sv_GW at 900 eV": 0.0}}, {"distance_Å": 1.6, "all_electrons_eV": 7.627, "VASP_eV": {"Cu and I at 400 eV": 6.96, "Cu_pv and I at 400 eV": 7.055, "Cu_sv_GW and I_sv_GW at 900 eV": 7.573}, "error_in_%": {"Cu and I at 400 eV": -8.7, "Cu_pv and I at 400 eV": -7.5, "Cu_sv_GW and I_sv_GW at 900 eV": -0.7}}, {"distance_Å": 1.8, "all_electrons_eV": 0.959, "VASP_eV": {"Cu and I at 400 eV": 0.828, "Cu_pv and I at 400 eV": 0.823, "Cu_sv_GW and I_sv_GW at 900 eV": 0.903}}, {"distance_Å": 2.0, "all_electrons_eV": -1.738, "VASP_eV": {"Cu and I at 400 eV": -1.788, "Cu_pv and I at 400 eV": -1.787, "Cu_sv_GW and I_sv_GW at 900 eV": -1.774}}, {"distance_Å": 2.2, "all_electrons_eV": -2.629, "VASP_eV": {"Cu and I at 400 eV": -2.64, "Cu_pv and I at 400 eV": -2.64, "Cu_sv_GW and I_sv_GW at 900 eV": -2.649}}]}, "run_times": ["a free atom's levels in PySCF, in r²SCAN and then Hartree–Fock, to choose its frozen core, 2 runs (1 atoms): 3 to 10 s each on 16 vCPUs (AMD EPYC).", "all-electron runs of a free atom in PySCF: a search of its configurations in r²SCAN, and then LDA, PBE0, ωB97M-V, Hartree–Fock, MP2 and CCSD(T), 2 runs (1 atoms): 24 to 57 s each on 16 vCPUs (AMD EPYC).", "all-electron runs of the pair at each distance in PySCF: a search of its configurations in r²SCAN, and then LDA, PBE0, ωB97M-V, Hartree–Fock, MP2 and CCSD(T) (2 atoms): 2,474 s on 32 vCPUs (AMD EPYC).", "a search of the pair's configurations, in all-electron Hartree–Fock in PySCF (2 atoms): 739 s on 16 vCPUs (AMD EPYC).", "all-electron runs of a free atom in PySCF, from each high-spin filling of its s and d orbitals: r²SCAN, LDA, PBE0, ωB97M-V, Hartree–Fock, MP2 and CCSD(T) (1 atoms): 30 s on 16 vCPUs (AMD EPYC).", "all-electron r²SCAN single points without spin in PySCF, of the pair and its atoms (2 atoms): 148 s on 16 vCPUs (Intel Xeon)."]}